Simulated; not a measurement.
{"material": "amorphous In₇₆Ge₂₄ oxide", "family": "amorphous oxide semiconductors", "design": {"base": "In", "second": "Ge", "second_percent": 24, "third": null, "third_percent": 0, "fourth": null, "fourth_percent": 0}, "nominal_atomic_percent": {"Ge": 9.16, "In": 29.01, "O": 61.83}, "method": "One cell of this glass, which learned potentials quenched from the melt and DFT then relaxed. One cell's values scatter about the glass's. Springs kept the hot anions from pairing. So fast a quench leaves more disorder than a real glass has, and the composition may really crystallise or unmix. VASP then calculated the cells in r²SCAN+rVV10 at one k-point, without spin. A cell counts as relaxed if no force is over 0.15 eV/Å. A learned potential proposes how the ions follow a strain or a field, and directions in which it slides are pinned. That can leave one cell's modulus a fifth too high. The moduli are Voigt's averages, an upper bound. Neighbours are counted within 1.32 times the cation's usual distance to its three nearest anions, and their means are over the cations. The mean bond length averages each kind of bond's median. The formation energy is from the elements' crystals and molecules, whose runs had their own cutoff and k-meshes, with no correction. The electrons' responses are plain r²SCAN's. ε∞ is from our DFT code, by perturbation theory on a 3×3×3 mesh, with the cells as VASP had relaxed them. The ions' part of κ is VASP's, with Born charges from a finite field at one k-point. The spectrum is VASP's, of independent electrons on a 3×3×3 mesh, with the empty bands raised by HSE06's shift. Tauc's line is fitted where α is 30,000 to 200,000 per cm, and no gap is given where it ends well below the cells' lowest transitions. The index is at 633 nm, from our DFT code's ε∞, with that spectrum's dispersion.", "check_against_measurements": {"summary": "Against measurements on dense films and bulk glasses of oxides and oxynitrides, this method's mean error, and its root-mean-square error in a change, were: density 1% low and 5% (45 cases); Young's modulus 18% low and 21% (29 cases); index 1% high and 3% (34 cases); dielectric constant κ 3% low and 37% (76 cases); Tauc gap 13% low and 23% (31 cases, and 1 with no value). Over amorphous materials of all sorts, they were 1% high and 2% for 50 bond lengths, and 1% high and 13% for 53 coordination numbers. No formation energy or thermal conductivity was compared. Those cases had ε∞ from VASP's finite field at one k-point, so the index and κ with our DFT code's ε∞ haven't been compared with measurements.", "properties": {"density": {"bar": "met", "least_change_taken_as_resolved": "12%"}, "Young's modulus": {"bar": "missed, with an error in a change of 21% (23% among films), against a bar of 11% and 64% for predicting no change", "least_change_taken_as_resolved": "26%"}, "refractive index": {"bar": "missed, with an error in a change of 4.1% among films, against a bar of 3.5% and 19% for predicting no change", "least_change_taken_as_resolved": "7%"}, "dielectric constant κ": {"bar": "missed, with an error in a change of 37% (45% among films), against a bar of 15% and 90% for predicting no change", "least_change_taken_as_resolved": "57%"}, "mean bond length": {"bar": "missed, with an error in a change of 2.7% among films, against a bar of 2% and 22% for predicting no change", "least_change_taken_as_resolved": "4%"}, "mean coordination number": {"bar": "missed, with an error in a change of 13% (15% among films), against a bar of 10% and 69% for predicting no change", "least_change_taken_as_resolved": "17%"}}}, "atoms_in_the_cell": {"Ge": 9, "In": 28, "O": 60}, "density_g_per_cm3": 6.55, "youngs_modulus_gpa": 103.994, "mean_coordination": 5.541, "mean_bond_length_angstrom": 2.095, "formation_energy_ev_per_atom": -1.794, "static_dielectric_constant": 16.025, "refractive_index": 2.123, "bulk_modulus_gpa": 94.387, "shear_modulus_gpa": 39.501, "electronic_dielectric_constant": 4.277, "hse06_gap_between_levels_at_gamma_ev": 2.306, "failures": [], "structure_from_the_learned_potential": {"cubic_cell_side_angstrom": 10.725, "positions_angstrom": {"Ge": [[4.581, 3.844, 8.045], [10.281, 7.863, 7.0], [8.537, 0.817, 3.537], [0.764, 5.545, 5.931], [9.488, 3.441, 8.229], [8.496, 8.241, 9.569], [2.887, 10.592, 5.672], [5.267, 6.355, 5.89], [3.008, 5.893, 9.984]], "In": [[1.891, 2.852, 10.414], [0.04, 5.731, 10.081], [6.787, 0.192, 0.998], [3.285, 4.217, 4.6], [5.384, 7.877, 10.537], [7.313, 5.497, 8.343], [5.338, 9.303, 3.349], [3.723, 1.939, 2.419], [10.519, 0.521, 5.85], [6.326, 3.507, 3.127], [8.99, 3.618, 5.061], [0.78, 10.345, 9.216], [5.723, 1.526, 5.728], [7.924, 0.553, 8.629], [1.743, 7.861, 4.02], [10.122, 8.904, 1.442], [9.068, 3.12, 0.647], [0.886, 4.562, 2.453], [2.718, 9.216, 1.198], [5.571, 3.07, 0.221], [4.24, 6.232, 2.386], [2.864, 8.041, 7.938], [4.208, 0.364, 9.174], [8.398, 8.7, 4.281], [5.938, 8.974, 6.929], [7.921, 5.957, 1.969], [1.618, 2.664, 7.392], [0.635, 1.039, 2.44]], "O": [[4.317, 6.648, 8.972], [10.065, 8.036, 5.298], [2.012, 1.329, 8.91], [4.263, 7.733, 6.325], [4.416, 2.187, 7.484], [2.548, 0.237, 2.411], [1.544, 9.719, 4.995], [2.8, 9.498, 9.794], [4.587, 4.157, 1.912], [1.75, 6.973, 5.896], [4.706, 4.77, 6.585], [7.26, 4.064, 1.082], [4.707, 2.756, 4.386], [8.176, 9.828, 10.264], [5.934, 4.114, 9.116], [3.71, 1.958, 0.166], [9.92, 10.319, 2.988], [3.496, 7.041, 0.59], [1.156, 8.047, 2.061], [6.424, 8.392, 4.916], [6.616, 0.247, 7.051], [0.466, 3.73, 8.921], [5.742, 1.758, 1.997], [6.196, 1.186, 9.91], [5.075, 9.608, 1.155], [2.354, 5.738, 3.414], [10.347, 6.058, 7.212], [10.619, 4.935, 4.534], [8.15, 3.955, 7.066], [0.847, 8.787, 7.746], [8.734, 8.292, 7.822], [6.087, 6.967, 1.681], [1.868, 4.919, 0.402], [1.674, 6.609, 9.097], [2.072, 2.971, 3.232], [6.692, 6.724, 6.839], [5.553, 9.293, 8.954], [8.848, 2.26, 9.416], [8.798, 7.73, 2.502], [7.81, 4.793, 3.758], [0.37, 2.666, 1.128], [3.634, 8.227, 3.103], [7.222, 10.247, 3.006], [7.409, 2.104, 4.464], [1.851, 1.309, 5.843], [7.264, 7.04, 9.847], [4.431, 0.028, 4.796], [0.512, 10.422, 0.518], [9.977, 7.722, 10.336], [8.997, 4.84, 9.376], [8.432, 1.453, 1.778], [8.671, 10.624, 5.17], [9.9, 5.102, 1.299], [2.016, 4.336, 6.277], [3.486, 10.075, 7.249], [9.933, 0.186, 7.894], [10.01, 1.916, 4.032], [10.269, 2.686, 6.722], [3.207, 4.183, 9.098], [5.006, 5.675, 4.312]]}}, "structure_relaxed_by_dft": {"cubic_cell_side_angstrom": 10.698, "positions_angstrom": {"Ge": [[4.583, 3.841, 8.007], [10.238, 7.848, 6.979], [8.509, 0.825, 3.533], [0.763, 5.528, 5.941], [9.468, 3.427, 8.21], [8.471, 8.227, 9.548], [2.89, 10.564, 5.643], [5.296, 6.35, 5.831], [3.013, 5.863, 9.957]], "In": [[1.885, 2.831, 10.402], [0.046, 5.722, 10.055], [6.767, 0.206, 0.999], [3.267, 4.202, 4.598], [5.367, 7.867, 10.509], [7.3, 5.485, 8.327], [5.321, 9.247, 3.315], [3.721, 1.903, 2.439], [10.501, 0.516, 5.834], [6.297, 3.536, 3.129], [8.963, 3.614, 5.057], [0.78, 10.315, 9.191], [5.708, 1.52, 5.706], [7.897, 0.552, 8.604], [1.702, 7.838, 4.015], [10.085, 8.9, 1.423], [9.031, 3.128, 0.638], [0.874, 4.554, 2.45], [2.692, 9.191, 1.19], [5.537, 3.069, 0.218], [4.2, 6.221, 2.376], [2.848, 7.994, 7.887], [4.199, 0.348, 9.156], [8.37, 8.682, 4.262], [5.925, 8.948, 6.906], [7.891, 5.956, 1.948], [1.631, 2.651, 7.382], [0.632, 1.051, 2.447]], "O": [[4.332, 6.612, 8.946], [10.029, 7.984, 5.266], [2.02, 1.311, 8.889], [4.258, 7.701, 6.293], [4.408, 2.176, 7.454], [2.533, 0.219, 2.433], [1.517, 9.695, 5.001], [2.796, 9.454, 9.754], [4.557, 4.16, 1.885], [1.748, 6.962, 5.907], [4.715, 4.761, 6.543], [7.225, 4.075, 1.079], [4.683, 2.742, 4.372], [8.172, 9.81, 10.267], [5.932, 4.097, 9.091], [3.694, 1.928, 0.183], [9.896, 10.294, 2.985], [3.474, 7.038, 0.581], [1.129, 8.011, 2.049], [6.395, 8.32, 4.888], [6.597, 0.241, 7.023], [0.476, 3.714, 8.912], [5.734, 1.772, 1.996], [6.176, 1.191, 9.874], [5.038, 9.61, 1.14], [2.332, 5.727, 3.425], [10.299, 6.038, 7.214], [10.602, 4.912, 4.536], [8.11, 3.926, 7.052], [0.834, 8.762, 7.73], [8.685, 8.288, 7.793], [6.055, 6.99, 1.698], [1.873, 4.903, 0.413], [1.68, 6.57, 9.051], [2.061, 2.956, 3.223], [6.704, 6.711, 6.821], [5.578, 9.271, 8.936], [8.835, 2.241, 9.397], [8.756, 7.728, 2.472], [7.809, 4.802, 3.747], [0.354, 2.666, 1.132], [3.596, 8.202, 3.109], [7.189, 10.226, 3.008], [7.383, 2.11, 4.451], [1.874, 1.321, 5.819], [7.255, 7.013, 9.852], [4.432, 0.021, 4.754], [0.535, 10.404, 0.522], [9.977, 7.722, 10.284], [8.973, 4.824, 9.367], [8.414, 1.457, 1.771], [8.646, 10.591, 5.168], [9.87, 5.11, 1.301], [2.027, 4.331, 6.292], [3.502, 10.038, 7.22], [9.905, 0.188, 7.874], [9.988, 1.923, 4.028], [10.259, 2.686, 6.703], [3.217, 4.155, 9.086], [5.023, 5.63, 4.265]]}}, "run_times": ["r²SCAN response to a field in our DFT code, 4 runs (97 to 102 atoms): 26 to 28 s each on one H100."]}